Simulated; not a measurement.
{"formula": "Ni3CoSe6", "space_group": "R3", "property": "electric field gradients and quadrupole couplings", "method": {"name": "r²SCAN", "program": "our DFT code", "known_error": "In our tests on 74 crystals, none a known magnet or with a U, 83 quadrupole couplings lay typically 10% from the measured ones, but small ones can be far off, and in four salts with nearly degenerate d orbitals Fe's Mössbauer splittings were mostly 1.6 to 3 times too large."}, "notes": ["The gradients are for atoms at rest. Vzz is the tensor's principal value of largest size. A coupling is the size of eQVzz/h, for the isotope's tabulated quadrupole moment Q (Stone, IAEA, INDC(NDS)-0833, 2021). A site's number counts its element's sites in the structure's order.", "The gradients are those of the magnetic state, whose order, uneven filling of the orbitals or slight distortion can give a site a gradient or an asymmetry that the structure's symmetry forbids. Where it makes a site's atoms differ, the largest is given. An NQR line leaves out the hyperfine field of that order, which would split it.", "The remaining notes are on the crystal's structure and ground state.", "Without a U, r²SCAN can turn an insulating sulfide or selenide with moments into a metal, as r²SCAN did GaV₄S₈ in our tests, though most such metals had no gap in HSE06 either.", "r²SCAN can give a metal moments that are too large, or that the real one lacks, and can choose the wrong order."], "caution": "Some of these results are doubtful; see the notes after them.", "values": {"sites": {"Ni1": {"Vzz_1e21_V_per_m2": -0.15, "asymmetry": 0.0, "isotope": "61Ni", "quadrupole_coupling_size_MHz": 0.57, "highest_NQR_line_MHz": 0.285}, "Ni2": {"Vzz_1e21_V_per_m2": 0.13, "asymmetry": 0.0, "isotope": "61Ni", "quadrupole_coupling_size_MHz": 0.527, "highest_NQR_line_MHz": 0.263}, "Ni3": {"Vzz_1e21_V_per_m2": 0.0}, "Co": {"Vzz_1e21_V_per_m2": -0.02}, "Se1": {"Vzz_1e21_V_per_m2": -15.0, "asymmetry": 0.53}, "Se2": {"Vzz_1e21_V_per_m2": -15.7, "asymmetry": 0.59}}}, "structure": {"cell": {"a": 6.119, "c": 15.954}, "sites": [["Ni", "3a", 0, 0, 0], ["Ni", "3a", 0, 0, 0.1949], ["Ni", "3a", 0, 0, 0.4981], ["Co", "3a", 0, 0, 0.6933], ["Se", "9b", 0.0037, 0.698, 0.5974], ["Se", "9b", 0.0245, 0.3553, 0.7624]], "relaxed_in": "r²SCAN", "starting_structure": "a calculated one from the Alexandria database"}, "ground_state": {"method": "r²SCAN", "program": "our DFT code", "energy_above_hull_meV_per_atom": 64, "magnetic_order": "ferromagnetic", "kind_of_order_is_decided_in_this_method": false}, "notes_on_the_results": {"notes": ["At Co, a coarser mesh of k-points changes the gradient by 48%.", "By Löwdin's projections, Co's d orbitals hold 7.83 electrons, and dxy + dx²−y² − (dxz + dyz)/2 − dz² is −0.03, with z along the axis of Vzz. These counts move charge from anions to cations, so they compare only between sites with like neighbours, and to about 0.03 electron. A positive imbalance makes Vzz more positive, but uneven p orbitals, which aren't counted, often outweigh it.", "At Ni3, Vzz is under 0.005 in size, and is counted as zero.", "The gradient at Ni1 and Ni2 is less sure than the known error says. In our repeats of gradients over 0.3 × 10²¹ V/m² that passed our other checks, our DFT code's and VASP's sizes differed by over a quarter at 17 of 48 sites of Ni and 12 of 44 of Ir, against 4% of all others.", "At Ni1, Ni2, Se1 and Se2, a coarser mesh of k-points may change the gradient by up to a quarter, or by 0.04 × 10²¹ V/m² where it is small.", "At Co the asymmetry comes out as 0.00, with Vzz along c, and 59Co's coupling and highest NQR line as 0.167 and 0.036 MHz. Only Vzz is given as a value, and it shows only that the gradient is near zero, since in a metal so small a one may be mostly the k-mesh's noise.", "The remaining notes are on the crystal's structure and ground state.", "The magnetic order is undecided, since the lowest states are too close to rank with confidence."]}, "run_times": {"this_property": ["Our DFT code, r²SCAN single point with electric field gradients (10 atoms, 2,646 k-points, spin-polarised): 25 min on 32 vCPUs (Intel Xeon).", "Our DFT code, r²SCAN single point with electric field gradients (10 atoms, 11×11×11 k-mesh, spin-polarised): 5.7 min on 16 vCPUs (AMD EPYC).", "Our DFT code, r²SCAN single point (10 atoms, 8×8×8 k-mesh, spin-polarised): 1.9 min on 16 vCPUs (AMD EPYC).", "Together these used 15 vCPU-hours."]}}